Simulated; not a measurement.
{"material": "Ga(010) on Mo₅Si₃(101) (W₅Si₃ structure)", "family": "metal films on silicides and a germanide", "design": {"metal": "Ga(010)", "substrate": "Mo5Si3(101)"}, "interface": "Ga(010) on Mo₅Si₃(101) (W₅Si₃ structure)", "metal_structure": "α-gallium", "model": "A clean film on a clean face, at 0 K. It is strained to a common cell with at least six of its atoms to a layer, and never to a smaller one or a multiple of that, even where the two lattices match, so it usually meets the face at many different sites. The work of adhesion is the work to part them, or twice the metal's surface energy if that is less. The contact angle follows from it by the Young–Dupré equation.", "method": "r²SCAN+rVV10 with PAW at 450 eV, in the DFT code. The learned potential PET-MAD searched for the face's reconstruction and the film's placing, and DFT relaxed the lowest that it found, with the ceramic's lower half held and the film's outer layers rigid. There is no dipole correction. Each material's crystal and surface energy, and an insulator's band edges, were calculated once beforehand, and aren't among this design's timed runs.", "check_against_measurements": {"summary": "No measurement of wetting was found for these crystals, so the values are unchecked. On insulating oxides and halides, the same method's changes were 0.73 J/m² off, against 0.84 for predicting none.", "properties": {}}, "warnings": ["To fit the cell, the film is strained by over 7% in one direction, far more than a thick film would hold. The work to part is that strained film's, while the metal's surface energy, which sets the contact angle and caps the work of adhesion, is the unstrained one."], "caution": "Some of these results are doubtful; see the notes after them.", "work_of_adhesion_J_per_m2": 2.64, "work_to_part_J_per_m2": 2.86, "work_to_part_before_sides_relax_J_per_m2": 3.61, "work_to_part_by_PET_MAD_J_per_m2": 2.6, "given_back_as_sides_relax_J_per_m2": {"film": 0.37, "ceramic": 0.38}, "contact_angle_degrees": 0, "metal_surface_energy_J_per_m2": 1.32, "ceramic_surface_energy_mean_of_both_faces_J_per_m2": 2.74, "first_layer_above_highest_ceramic_atom_angstrom": 1.21, "first_layer_to_nearest_ceramic_atom": {"Ga–Mo": {"least_angstrom": 2.57, "mean_angstrom": 2.67, "film_atoms": 10, "film_atoms_near_the_least": 10, "near_means_within_angstrom": 0.35}, "Ga–Si": {"least_angstrom": 2.54, "mean_angstrom": 2.78, "film_atoms": 10, "film_atoms_near_the_least": 7, "near_means_within_angstrom": 0.35}}, "in_the_top_angstrom_of_a_cell_of_the_bare_face": "4 Mo and 3 Si", "area_angstrom2": 103.9, "film_principal_strains": [0.0764, -0.0363], "angle_as_laid_between_film_shortest_in_plane_bond_and_face_shortest_repeat_degrees": 14.5, "k_mesh": [3, 3, 1], "crystals": ["Mo₅Si₃ is indexed in I4/mcm, with a = 9.626 Å, c = 4.884 Å, as DFT relaxed it. It started from the Crystallography Open Database's entry 1537674, which PET-MAD relaxed first.", "Ga is indexed in Cmce, with a = 4.461 Å, b = 7.564 Å, c = 4.491 Å, as DFT relaxed it."], "structure_relaxed_by_PET_MAD": {"cell_angstrom": [[6.407, 7.184, 0.0], [-8.056, 7.184, 0.0], [0.0, 0.0, 29.195]], "elements": ["Mo", "Mo", "Si", "Si", "Mo", "Mo", "Mo", "Mo", "Si", "Si", "Mo", "Mo", "Si", "Si", "Mo", "Mo", "Mo", "Mo", "Si", "Si", "Mo", "Mo", "Mo", "Mo", "Si", "Si", "Mo", "Mo", "Si", "Si", "Mo", "Mo", "Mo", "Mo", "Si", "Si", "Mo", "Mo", "Mo", "Mo", "Si", "Si", "Mo", "Mo", "Si", "Si", "Mo", "Mo", "Mo", "Mo", "Si", "Si", "Mo", "Mo", "Mo", "Mo", "Si", "Si", "Mo", "Mo", "Si", "Si", "Mo", "Mo", "Ga", "Ga", "Ga", "Ga", "Ga", "Ga", "Ga", "Ga", "Ga", "Ga", "Ga", "Ga", "Ga", "Ga", "Ga", "Ga", "Ga", "Ga", "Ga", "Ga", "Ga", "Ga", "Ga", "Ga", "Ga", "Ga", "Ga", "Ga", "Ga", "Ga", "Ga", "Ga", "Ga", "Ga", "Ga", "Ga", "Ga", "Ga", "Ga", "Ga", "Ga", "Ga", "Ga", "Ga", "Ga", "Ga", "Ga", "Ga", "Ga", "Ga", "Ga", "Ga", "Ga", "Ga", "Ga", "Ga", "Ga", "Ga", "Ga", "Ga"], "positions_angstrom": [[0.215, 2.797, 5.5], [-0.61, 9.981, 5.5], [3.582, 5.387, 5.701], [-3.649, 5.387, 5.701], [5.658, 6.907, 6.023], [-1.574, 6.907, 6.023], [1.06, 5.315, 5.846], [0.235, 12.499, 5.846], [-2.97, 9.068, 5.702], [4.262, 9.068, 5.702], [-5.254, 10.18, 6.24], [1.978, 10.18, 6.24], [-6.472, 7.928, 6.118], [0.76, 7.928, 6.118], [-2.393, 11.458, 6.687], [-1.568, 4.274, 6.687], [-4.236, 7.41, 7.247], [2.996, 7.41, 7.247], [0.738, 3.684, 7.829], [-0.086, 10.868, 7.829], [-1.333, 8.668, 7.934], [-0.509, 1.484, 7.934], [0.332, 6.184, 8.036], [-6.899, 6.184, 8.036], [-3.673, 9.754, 8.097], [-2.848, 2.569, 8.097], [2.993, 4.809, 8.265], [-4.238, 4.809, 8.265], [4.981, 6.298, 8.513], [-2.25, 6.298, 8.513], [-6.049, 8.956, 8.852], [1.182, 8.956, 8.852], [-2.176, 11.297, 9.51], [-1.348, 4.114, 9.508], [2.093, 6.793, 9.931], [-5.142, 6.795, 9.9], [-3.143, 8.31, 10.112], [4.097, 8.305, 10.098], [-0.475, 6.948, 10.281], [-1.311, 14.12, 10.304], [-4.541, 10.501, 10.298], [2.685, 10.506, 10.285], [1.192, 4.421, 10.404], [0.366, 11.599, 10.394], [-0.093, 2.26, 10.727], [-0.926, 9.461, 10.734], [4.084, 5.684, 11.044], [-3.155, 5.703, 11.025], [-5.868, 8.864, 11.677], [1.364, 8.88, 11.689], [-1.713, 12.23, 12.012], [-0.884, 5.072, 11.979], [-3.048, 10.103, 12.287], [-2.198, 2.944, 12.237], [-1.29, 7.627, 12.507], [-0.436, 0.445, 12.569], [2.73, 4.038, 12.614], [-4.455, 4.048, 12.629], [1.397, 6.183, 12.539], [-5.817, 6.175, 12.477], [-3.808, 7.654, 12.586], [3.42, 7.669, 12.51], [0.338, 3.268, 13.318], [-0.405, 10.467, 13.327], [9.401, 13.53, 14.752], [3.745, 11.145, 14.704], [-1.106, 12.972, 14.451], [4.228, 15.943, 14.62], [0.063, 15.489, 14.238], [4.7, 8.69, 14.596], [5.997, 12.921, 14.479], [1.622, 13.269, 14.891], [7.152, 15.47, 14.228], [2.432, 17.864, 14.81], [7.374, 13.966, 16.416], [1.219, 11.047, 16.015], [-3.065, 12.774, 16.129], [2.0, 15.592, 16.098], [6.005, 10.295, 16.081], [2.609, 8.894, 16.153], [3.973, 13.546, 16.043], [-1.479, 14.87, 16.394], [4.99, 17.905, 16.008], [8.247, 11.434, 15.966], [3.389, 8.7, 18.489], [4.341, 13.011, 18.489], [-0.163, 14.447, 18.489], [5.292, 17.321, 18.489], [8.844, 11.574, 18.489], [10.806, 13.255, 18.489], [5.351, 10.381, 18.489], [0.847, 11.818, 18.489], [6.302, 14.692, 18.489], [1.799, 16.129, 18.489], [1.137, 9.418, 19.913], [2.089, 13.729, 19.913], [5.641, 7.982, 19.913], [3.04, 18.04, 19.913], [6.592, 12.292, 19.913], [8.554, 13.973, 19.913], [3.099, 11.1, 19.913], [-1.405, 12.536, 19.913], [4.051, 15.41, 19.913], [7.603, 9.663, 19.913], [9.32, 13.729, 22.27], [3.865, 10.855, 22.27], [-0.639, 12.292, 22.27], [4.816, 15.166, 22.27], [0.313, 16.603, 22.27], [4.875, 8.226, 22.27], [5.827, 12.536, 22.27], [1.323, 13.973, 22.27], [6.778, 16.847, 22.27], [2.275, 18.284, 22.27], [7.068, 14.448, 23.695], [1.613, 11.574, 23.695], [-2.891, 13.011, 23.695], [2.565, 15.884, 23.695], [6.117, 10.137, 23.695], [2.623, 8.944, 23.695], [3.575, 13.255, 23.695], [-0.929, 14.692, 23.695], [4.526, 17.566, 23.695], [8.079, 11.818, 23.695]]}, "structure_relaxed_by_DFT": {"cell_angstrom": [[6.407, 7.184, 0.0], [-8.056, 7.184, 0.0], [0.0, 0.0, 29.195]], "elements": ["Mo", "Mo", "Si", "Si", "Mo", "Mo", "Mo", "Mo", "Si", "Si", "Mo", "Mo", "Si", "Si", "Mo", "Mo", "Mo", "Mo", "Si", "Si", "Mo", "Mo", "Mo", "Mo", "Si", "Si", "Mo", "Mo", "Si", "Si", "Mo", "Mo", "Mo", "Mo", "Si", "Si", "Mo", "Mo", "Mo", "Mo", "Si", "Si", "Mo", "Mo", "Si", "Si", "Mo", "Mo", "Mo", "Mo", "Si", "Si", "Mo", "Mo", "Mo", "Mo", "Si", "Si", "Mo", "Mo", "Si", "Si", "Mo", "Mo", "Ga", "Ga", "Ga", "Ga", "Ga", "Ga", "Ga", "Ga", "Ga", "Ga", "Ga", "Ga", "Ga", "Ga", "Ga", "Ga", "Ga", "Ga", "Ga", "Ga", "Ga", "Ga", "Ga", "Ga", "Ga", "Ga", "Ga", "Ga", "Ga", "Ga", "Ga", "Ga", "Ga", "Ga", "Ga", "Ga", "Ga", "Ga", "Ga", "Ga", "Ga", "Ga", "Ga", "Ga", "Ga", "Ga", "Ga", "Ga", "Ga", "Ga", "Ga", "Ga", "Ga", "Ga", "Ga", "Ga", "Ga", "Ga", "Ga", "Ga"], "positions_angstrom": [[0.215, 2.797, 5.5], [-0.61, 9.981, 5.5], [3.582, 5.387, 5.701], [-3.649, 5.387, 5.701], [5.658, 6.907, 6.023], [-1.574, 6.907, 6.023], [1.06, 5.315, 5.846], [0.235, 12.499, 5.846], [-2.97, 9.068, 5.702], [4.262, 9.068, 5.702], [-5.254, 10.18, 6.24], [1.978, 10.18, 6.24], [-6.472, 7.928, 6.118], [0.76, 7.928, 6.118], [-2.393, 11.458, 6.687], [-1.568, 4.274, 6.687], [-4.236, 7.41, 7.247], [2.996, 7.41, 7.247], [0.738, 3.684, 7.829], [-0.086, 10.868, 7.829], [-1.333, 8.668, 7.934], [-0.509, 1.484, 7.934], [0.332, 6.184, 8.036], [-6.899, 6.184, 8.036], [-3.673, 9.754, 8.097], [-2.848, 2.569, 8.097], [2.993, 4.809, 8.265], [-4.238, 4.809, 8.265], [4.981, 6.298, 8.513], [-2.25, 6.298, 8.513], [-6.049, 8.956, 8.852], [1.182, 8.956, 8.852], [-2.176, 11.282, 9.517], [-1.348, 4.107, 9.507], [2.069, 6.778, 9.902], [-5.156, 6.785, 9.861], [-3.157, 8.293, 10.112], [4.077, 8.28, 10.078], [-0.505, 6.953, 10.304], [-1.332, 14.1, 10.32], [-4.564, 10.494, 10.296], [2.668, 10.497, 10.275], [1.156, 4.4, 10.4], [0.338, 11.57, 10.394], [-0.129, 2.245, 10.722], [-0.98, 9.465, 10.812], [4.053, 5.653, 11.036], [-3.19, 5.663, 11.031], [-5.892, 8.844, 11.66], [1.349, 8.856, 11.647], [-1.747, 12.207, 12.049], [-0.907, 5.096, 12.009], [-3.112, 10.098, 12.283], [-2.21, 2.94, 12.209], [-1.315, 7.614, 12.559], [-0.452, 0.434, 12.572], [2.689, 4.012, 12.613], [-4.458, 4.009, 12.634], [1.409, 6.189, 12.516], [-5.81, 6.153, 12.425], [-3.822, 7.638, 12.578], [3.419, 7.66, 12.506], [0.283, 3.253, 13.28], [-0.372, 10.499, 13.347], [9.421, 13.578, 14.72], [3.807, 11.207, 14.669], [-1.169, 12.977, 14.397], [4.135, 15.994, 14.618], [0.027, 15.464, 14.234], [4.628, 8.717, 14.573], [6.022, 12.877, 14.473], [1.608, 13.058, 14.856], [7.117, 15.479, 14.237], [2.324, 17.797, 14.802], [7.396, 13.862, 16.408], [1.11, 10.796, 15.903], [-3.105, 12.737, 16.089], [1.871, 15.449, 16.061], [6.037, 10.212, 16.061], [2.601, 8.801, 16.113], [3.988, 13.618, 15.969], [-1.48, 14.84, 16.325], [4.921, 17.952, 15.972], [8.222, 11.378, 15.877], [3.374, 8.694, 18.443], [4.325, 13.005, 18.443], [-0.178, 14.442, 18.443], [5.277, 17.315, 18.443], [8.829, 11.568, 18.443], [10.791, 13.249, 18.443], [5.336, 10.375, 18.443], [0.832, 11.812, 18.443], [6.287, 14.686, 18.443], [1.783, 16.123, 18.443], [1.122, 9.412, 19.868], [2.073, 13.723, 19.868], [5.626, 7.976, 19.868], [3.025, 18.034, 19.868], [6.577, 12.286, 19.868], [8.539, 13.968, 19.868], [3.084, 11.094, 19.868], [-1.42, 12.531, 19.868], [4.035, 15.404, 19.868], [7.587, 9.657, 19.868], [9.305, 13.723, 22.225], [3.85, 10.849, 22.225], [-0.654, 12.286, 22.225], [4.801, 15.16, 22.225], [0.297, 16.597, 22.225], [4.86, 8.22, 22.225], [5.811, 12.531, 22.225], [1.308, 13.967, 22.225], [6.763, 16.841, 22.225], [2.259, 18.278, 22.225], [7.053, 14.442, 23.65], [1.598, 11.568, 23.65], [-2.906, 13.005, 23.65], [2.549, 15.878, 23.65], [6.101, 10.131, 23.65], [2.608, 8.938, 23.65], [3.56, 13.249, 23.65], [-0.944, 14.686, 23.65], [4.511, 17.56, 23.65], [8.063, 11.812, 23.65]]}, "work_of_adhesion_is_capped": "The calculated work to part is larger than the metal's own work of cohesion, so the work of adhesion is the latter. The work to part is the interface's, and a margin of under about 0.1 J/m² doesn't settle which would break first.", "notes_on_the_results": {"warnings": ["The first layer's atoms have moved sideways against one another by 0.8 Å in rms, so that layer has turned or rearranged under the rest of the film, and the results are for that structure. In PET-MAD this placing takes 2.60 J/m² to part, against a median of 2.52 for all 16.", "The ceramic's top, from which the height is taken, is at its highest Mo, and 0.48 Å above the bare face's. Of the atoms in its outer 1 Å, 4 of 8 Mo have risen by 0.15 to 0.48 Å and 3 of 6 Si have sunk by 0.17 to 0.24 Å. The rest have kept their heights within 0.1 Å.", "Ga(010) is a costly face of α-Ga (1.32 J/m², against 0.75 for (100) by the same method), so it overstates how strongly gallium can hold."]}, "run_times": ["search of a film's placings with PET-MAD (124 atoms): 180 s on 16 vCPUs (AMD EPYC).", "r²SCAN+rVV10 relaxation of a slab, 6 runs (60 to 124 atoms): 63 to 2,910 s each on 16 vCPUs (AMD EPYC, Intel Xeon)."]}